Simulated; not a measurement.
{"formula": "Pt3O4", "space_group": "Pm-3n", "property": "Raman spectrum", "method": {"name": "harmonic modes at Γ, from force constants by perturbation theory in r²SCAN", "program": "The DFT code, with our own scripts for the modes and their symmetries", "known_error": "In our tests on 8 metals, half of 23 measured Raman lines were met within 2.1%, but three were 13 to 15% off."}, "notes": ["Only a few kinds of bond are examined in naming a mode's motion, so it may also stretch others.", "The lines' areas aren't calculated.", "The k-points can move a metal's low modes far: in our tests a denser mesh raised one by half in one metal, and made a large imaginary one real in another.", "The values leave out spin–orbit coupling."], "caution": "Some of these results are doubtful; see the notes after them.", "values": {"lines_allowed_by_symmetry": 4, "strongest_line_cm-1": null, "strongest_line_percent_of_area": null, "strongest_line_efficiency_1e-9_per_cm_per_sr": null, "total_efficiency_1e-9_per_cm_per_sr": null, "lines": [{"frequency_cm-1": 189, "symmetry": "Eg", "kinetic_energy_and_motion": "Pt 100%"}, {"frequency_cm-1": 189, "symmetry": "T2g", "kinetic_energy_and_motion": "Pt 95%"}, {"frequency_cm-1": 688, "symmetry": "T2g", "kinetic_energy_and_motion": "O 95%; stretches Pt–O"}, {"frequency_cm-1": 693, "symmetry": "Eg", "kinetic_energy_and_motion": "O 100%; stretches Pt–O"}], "optical_modes_by_where_symmetry_allows_them": {"Raman": "2Eg + 2T2g", "infrared": "3T1u", "neither Raman nor infrared": "2A2g + A2u + Eu + 3T1g + 2T2u"}}, "structure": {"cell": {"a": 5.594}, "sites": [["Pt", "6c", 0.25, 0, 0.5], ["O", "8e", 0.25, 0.25, 0.25]], "relaxed_in": "r²SCAN", "starting_structure": "a measured one from the Crystallography Open Database"}, "ground_state": {"method": "r²SCAN", "program": "dft", "energy_above_hull_meV_per_atom": 0, "magnetic_order": "none"}, "notes_on_the_results": {"notes": ["In r²SCAN the crystal has no gap, so any laser would be in resonance.", "The lowest frequency is too near zero to tell whether the crystal would distort, since for such a vibration a real one under 59 cm⁻¹ can't be told from an imaginary one.", "An imaginary mode, A2u at 21i cm⁻¹, isn't Raman-active, and so isn't among the lines.", "A separate calculation of its harmonic spectrum, by frozen waves, found no imaginary mode at its own wavevectors."]}, "run_times": {"this_property": ["r²SCAN DFPT Γ-point phonons with their ground state (14 atoms, 500 k-points): 8.9 min on 16 vCPUs (AMD EPYC)."]}}